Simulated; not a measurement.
{"formula": "Zr2ZnSi", "space_group": "P2_1/m", "property": "relaxed structure and formation energy", "method": {"name": "r²SCAN", "program": "dft", "known_error": "On alloys and other crystals with few anions or none in our tests, it missed measured formation enthalpies by 0.05 eV per atom and volumes by 1.5% on average. Its competing phases and elements may have used any of our builds. Put on one zero, their energies agreed within 0.13 meV per atom in nine of ten, but about one magnetic run in fifty ended in another state."}, "notes": ["A learned potential took the relaxation's first steps, and DFT finished it. No distortion of lower symmetry was looked for, except any that an order of spins or orbitals brings, so the crystal may be unstable against one.", "The hull is built from a list of measured and predicted phases of these elements, in the same method. Most of those were relaxed by a learned potential and then loosely by DFT, which in a few left the potential's cell as it was.", "In our tests the cohesive energies of 22 transition metals missed by 0.4 eV per atom on average, and a compound carries its elements' errors in proportion.", "The states at the Fermi level are averaged over about 0.1 eV.", "A label such as Zr1 counts that element's sites, in the structure's order.", "The formation energy is relative to ω-Zr (lower in r²SCAN than its usual form), hcp Zn and diamond Si.", "Our list of phases has no other structure of this formula, so none was compared."], "values": {"formation_energy_eV_per_atom": -0.682, "energy_above_hull_meV_per_atom": 38, "cohesive_energy_eV_per_atom": 5.06, "band_gap_eV": 0.0, "states_at_fermi_level_per_eV_per_atom": 0.6, "unenhanced_sommerfeld_coefficient_mJ_per_K2_per_mol_of_atoms": 1.4, "density_g_per_cm3": 6.22, "volume_Å3_per_atom": 18.42, "magnetic_order": "none", "dimensions_of_bonding": 3, "is_polar": false, "nearest_neighbours_Å": {"Zn–Si": 2.45, "Zr–Si": 2.76}, "neighbours": {"Zr1": "3 Si (2 at 2.77 and 1 at 2.96 Å), 4 Zn (2 at 2.80, 1 at 2.81 and 1 at 2.94 Å) and 9 Zr at 3.43 to 3.81 Å", "Zr2": "4 Si (2 at 2.76, 1 at 2.81 and 1 at 2.97 Å), 3 Zn (2 at 2.80 and 1 at 2.97 Å) and 9 Zr at 3.38 to 3.81 Å", "Zn": "2 Si at 2.45 Å (101° apart) and 7 Zr at 2.80 to 2.97 Å", "Si": "2 Zn at 2.45 Å (101° apart) and 7 Zr at 2.76 to 2.97 Å"}, "shortest_distances_of_other_pairs_Å": {"Zn–Zn": 3.77, "Si–Si": 3.77}, "lowest_mixture_of_other_formulas": [{"formula": "Zr3Si2", "space_group": "P4/mbm", "share_of_atoms": 0.625, "formation_energy_eV_per_atom": -0.928, "structure_is_from": "the Materials Project"}, {"formula": "ZrZn2", "space_group": "Fd-3m", "share_of_atoms": 0.375, "formation_energy_eV_per_atom": -0.374, "structure_is_from": "the Materials Project"}], "energy_above_that_mixture_meV_per_atom": 38}, "structure": {"cell": {"a": 5.407, "b": 3.766, "c": 7.702, "beta": 110.05}, "sites": [["Zr", "2e", 0.2091, 0.25, 0.4249], ["Zr", "2e", 0.724, 0.25, 0.9307], ["Zn", "2e", 0.6302, 0.25, 0.2887], ["Si", "2e", 0.1385, 0.25, 0.7896]], "relaxed_in": "r²SCAN", "before_relaxation": {"source": "a calculated one from the Alexandria database", "space_group": "P2_1/m", "cell": {"a": 5.436, "b": 3.787, "c": 7.713, "beta": 110.1}, "sites": [["Zr", "2e", 0.2072, 0.25, 0.4232], ["Zr", "2e", 0.7261, 0.25, 0.9308], ["Zn", "2e", 0.628, 0.25, 0.2889], ["Si", "2e", 0.1376, 0.25, 0.7901]]}}, "notes_on_the_results": {"notes": ["No lower state came from starting with parallel or opposed spins."]}, "run_times": {"relaxation_and_ground_state": ["The learned potential PET-MAD, first guess at the structure, which DFT may not use (8 atoms): 14 s on 4 vCPUs (AMD EPYC).", "r²SCAN single point, 9 runs (8 atoms): from 11 s (240 k-points, light settings) to 32 s (240 k-points, spin-polarised, light settings) on 4 vCPUs (AMD EPYC), summing to 3.0 min.", "r²SCAN single point, 3 runs: from 10 s (8 atoms, 630 k-points) to 18 s (16 atoms, 120 k-points, spin-polarised, light settings) on 16 vCPUs (AMD EPYC), summing to 39 s.", "r²SCAN relaxation (8 atoms, 270 k-points, 6 steps): 14 s on 16 vCPUs (AMD EPYC).", "r²SCAN single point with band energies (8 atoms, 288 k-points, bands at 416 k-points): 9 s on 16 vCPUs (AMD EPYC).", "Together these used 29 vCPU-minutes."]}}